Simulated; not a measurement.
{"material": "AlN with Sc on 66.7% of the cation sites, stress-free", "series": ["AlN with n Sc on cation sites, in a cell of 48 formula units, stress-free: the number n changes"], "method": "Plane-wave PAW DFT in our DFT code, with static nuclei, in a neutral periodic cell of 48 formula units, Sc32Al16N48. Structures were searched with the learned potential PET-MAD, which also proposed the steps, and relaxed on r²SCAN+rVV10's forces at the k-point (¼, ¼, ¼). Values in r²SCAN, PBEsol and LDA are each relaxed again in that functional, on its own lattice, and HSE06's are single points on the r²SCAN+rVV10 structures. Energies, gaps and charges are taken on four k-points that include Γ, after a search for lower electronic states, which also tries spin in the main method, and in the others if the gap is narrow. A gap is between the last filled and the first empty level there, a defect's included. The smooth cutoff is centred at 570 eV, or 510 eV in HSE06. The cell's size and c/a are free, and it keeps its hexagonal or cubic shape. The cations are in one fixed quasi-random arrangement. Coordinations are Hoppe's effective ones, with their weighted bond lengths. Rock salt and zinc blende have a quasi-random arrangement of their own. Two cells' levels are lined up by the mean electrostatic potential at their N atoms. There is no vibrational, surface or interface energy.", "known_errors": ["The checks against measurements give mean differences, for r²SCAN+rVV10 unless another method is named. Our marks were set beforehand. A value's is in brackets, and changes between compositions or stresses have to be within 50% of their size, with 80% going the right way.", "The lattice constant a, against AlScN and GaScN films: 0.8% off on 13 values (mark 1%); the changes are 31% off; 9 of 9 go the right way. This met our marks.", "The ratio c/a, against AlScN, AlBN, GaScN and ZnMgO films: 0.9% off on 20 values (mark 1.5%); the changes are 33% off; 12 of 12 go the right way. This met our marks.", "The HSE06 gap, against AlScN, AlBN, AlYN and ZnMgO films: 12% off on 13 values (mark 10%); the changes are 39% off; 7 of 8 go the right way. This missed our marks.", "The dopant's share past which rock salt is lower than wurtzite, against where it first appears in films: 33% off on 4 values (mark 25%). This missed our marks. It's 49% against 35 to 40% in AlScN, 37% against 58% in ZnMgO, and 19% against 30% in AlCrN.", "Other dopants weren't checked, nor the effects of vacancies or strain.", "VASP's r²SCAN+rVV10 differs by 1% on 7 energies (of 339 meV per formula unit on average).", "In undoped crystals, on 33 energies (of 350 meV per formula unit on average), the differences from the RPA are 3% for r²SCAN+rVV10, 5% for r²SCAN, 9% for PBEsol, 6% for LDA and 4% for HSE06.", "A doped cell's stress-free phases are searched twice, the second time harder. So a lower form may remain.", "Another quasi-random arrangement of the dopants changed 36 energies between phases by 5% on average, and 27 meV per formula unit at most."], "energy_over_the_rock_salt_phase_meV_per_formula_unit": {"zinc blende": {"r²SCAN+rVV10": 339.6, "r²SCAN": 285.3, "PBEsol": 374.7, "LDA": 421.0, "HSE06": 310.3, "methods_agree_on_the_sign": "yes"}}, "lowest_of_these": {"r²SCAN+rVV10": "rock salt", "r²SCAN": "rock salt", "PBEsol": "rock salt", "LDA": "rock salt", "HSE06": "rock salt"}, "phases": {"wurtzite": {"search": "PET-MAD relaxed 27 starts, of which 0 kept this phase, and r²SCAN+rVV10 refined 2.", "not_found": "In r²SCAN+rVV10 it flattened into the non-polar layered structure. It ended with a mean buckling of 0.05 Å, 21 columns flat, and its atoms 0.11 Å rms sideways from their sites. That end lies at +97.5 meV per formula unit from the rock salt phase."}, "rock salt": {"search": "PET-MAD relaxed 51 starts, of which 51 kept this phase, and r²SCAN+rVV10 refined 2.", "r²SCAN+rVV10": {"a_A": 4.361, "volume_per_cation_site_A3": 20.74, "by_element": {"Al": {"coordination": 5.9, "bond_A": 2.12, "bader_charge_e": 2.51}, "Sc": {"coordination": 5.9, "bond_A": 2.203, "bader_charge_e": 1.89}, "N": {"coordination": 5.9, "bond_A": 2.172, "bader_charge_e": -2.09}}}, "r²SCAN": {"a_A": 4.369}, "PBEsol": {"a_A": 4.349}, "LDA": {"a_A": 4.312}, "gap_eV": {"r²SCAN+rVV10": 0.82, "r²SCAN": 0.85, "PBEsol": 0.35, "LDA": 0.27, "HSE06": 1.51}}, "zinc blende": {"search": "PET-MAD relaxed 51 starts, of which 51 kept this phase, and r²SCAN+rVV10 refined 2.", "r²SCAN+rVV10": {"a_A": 4.697, "volume_per_cation_site_A3": 25.91, "by_element": {"Al": {"coordination": 4.0, "bond_A": 1.931, "bader_charge_e": 2.47}, "Sc": {"coordination": 4.0, "bond_A": 2.089, "bader_charge_e": 1.86}, "N": {"coordination": 3.8, "bond_A": 2.021, "bader_charge_e": -2.07}}}, "r²SCAN": {"a_A": 4.705}, "PBEsol": {"a_A": 4.688}, "LDA": {"a_A": 4.649}, "gap_eV": {"r²SCAN+rVV10": 2.82, "r²SCAN": 2.85, "PBEsol": 2.41, "LDA": 2.37, "HSE06": 3.64}}}, "r²SCAN+rVV10_structure_of_the_wurtzite_start's_end": {"cell_A": [[10.677, 0.0, 0.0], [0.0, 12.329, 0.0], [0.0, 0.0, 8.854]], "fractional_positions": {"Sc": "0.9933 0.0056 0.9725; 0.9941 0.1724 0.2239; 0.1606 0.4180 0.2207; 0.9930 0.0048 0.4708; 0.9947 0.1793 0.7231; 0.9939 0.4982 0.9656; 0.1585 0.7445 0.9702; 0.1621 0.9142 0.2217; 0.9938 0.4968 0.4774; 0.1586 0.7467 0.4745; 0.1631 0.9167 0.7212; 0.3344 0.0012 0.9734; 0.5081 0.2470 0.9690; 0.3321 0.1712 0.2236; 0.5058 0.4133 0.2219; 0.3378 0.0034 0.4695; 0.3288 0.1747 0.7205; 0.5073 0.4129 0.7202; 0.3335 0.4933 0.9690; 0.5063 0.7485 0.9694; 0.3332 0.6670 0.2226; 0.3311 0.4904 0.4731; 0.5091 0.7529 0.4723; 0.3337 0.6632 0.7197; 0.5074 0.9213 0.7202; 0.6734 0.0016 0.9745; 0.6720 0.1618 0.2303; 0.8299 0.4169 0.2186; 0.8374 0.7460 0.9691; 0.6749 0.6689 0.2224; 0.6715 0.4996 0.4752; 0.8310 0.9135 0.7166", "Al": "0.1613 0.2525 0.9816; 0.1623 0.2556 0.4798; 0.1610 0.4151 0.7277; 0.9935 0.6682 0.2446; 0.9932 0.6618 0.7204; 0.5046 0.2464 0.4792; 0.5075 0.9174 0.2274; 0.8300 0.2546 0.9759; 0.6701 0.0009 0.4747; 0.8291 0.2526 0.4873; 0.6720 0.1687 0.7201; 0.8292 0.4152 0.7272; 0.6695 0.4987 0.9609; 0.8315 0.9105 0.2368; 0.8314 0.7494 0.4813; 0.6748 0.6628 0.7226", "N": "0.9845 0.9977 0.2224; 0.1628 0.2513 0.2136; 0.9947 0.1803 0.4706; 0.1611 0.4094 0.4670; 0.9967 0.0063 0.7178; 0.1623 0.2633 0.7078; 0.9964 0.1827 0.9678; 0.1619 0.4070 0.9629; 0.9940 0.5137 0.2190; 0.1517 0.7420 0.2219; 0.9843 0.6692 0.4721; 0.1641 0.9183 0.4688; 0.9960 0.4949 0.7185; 0.1549 0.7424 0.7167; 0.9974 0.6613 0.9451; 0.1626 0.9171 0.9719; 0.3450 0.9953 0.2215; 0.5052 0.2450 0.2193; 0.3319 0.1794 0.4704; 0.5043 0.4035 0.4732; 0.3332 0.0022 0.7188; 0.5125 0.2422 0.7143; 0.3209 0.1754 0.9685; 0.5138 0.4184 0.9670; 0.3343 0.4966 0.2195; 0.5038 0.7603 0.2212; 0.3352 0.6641 0.4712; 0.5134 0.9249 0.4677; 0.3237 0.4900 0.7202; 0.5155 0.7441 0.7198; 0.3337 0.6644 0.9690; 0.5047 0.9188 0.9672; 0.6716 0.9874 0.2267; 0.8295 0.2525 0.2077; 0.6715 0.1653 0.4757; 0.8310 0.4051 0.4715; 0.6723 0.0128 0.7116; 0.8197 0.2595 0.7136; 0.6817 0.1703 0.9627; 0.8207 0.4115 0.9603; 0.6671 0.5024 0.2240; 0.8467 0.7552 0.2218; 0.6792 0.6702 0.4716; 0.8231 0.9097 0.4662; 0.6784 0.5047 0.7237; 0.8327 0.7387 0.7111; 0.6716 0.6536 0.9662; 0.8341 0.9134 0.9611"}}, "run_times": ["one phase's search with PET-MAD, and its r²SCAN+rVV10 relaxations in our DFT code, 5 runs (96 atoms): 167 to 416 s each on 4 vCPUs (AMD EPYC).", "one phase's search with PET-MAD, and its r²SCAN+rVV10 relaxations in our DFT code (96 atoms): 287 s on 8 vCPUs (AMD EPYC).", "r²SCAN+rVV10 single points in our DFT code, with a search for lower electronic states and Bader charges (96 atoms): 356 s on 8 vCPUs (AMD EPYC).", "the phases, bands and saddle relaxed again in r²SCAN, in our DFT code, with steps from PET-MAD (96 atoms): 111 s on 4 vCPUs (AMD EPYC).", "r²SCAN single points in our DFT code, with a search for lower electronic states (96 atoms): 121 s on 8 vCPUs (AMD EPYC).", "the phases, bands and saddle relaxed again in PBEsol, in our DFT code, with steps from PET-MAD (96 atoms): 91 s on 4 vCPUs (AMD EPYC).", "PBEsol single points in our DFT code, with a search for lower electronic states (96 atoms): 100 s on 8 vCPUs (AMD EPYC).", "the phases, bands and saddle relaxed again in LDA, in our DFT code, with steps from PET-MAD (96 atoms): 85 s on 4 vCPUs (AMD EPYC).", "LDA single points in our DFT code, with a search for lower electronic states (96 atoms): 81 s on 8 vCPUs (AMD EPYC).", "HSE06 single points in our DFT code, with a search for lower electronic states (96 atoms): 35 s on one H200."]}